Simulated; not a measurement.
{"material": "amorphous SiO₂/largely crystalline HfO₂ with an oxide layer of 75% U and 25% Be", "family": "dipole layers between amorphous silica and largely crystalline hafnia", "design": {"dopant": "Be", "codopant": "U", "share": 75}, "added_cations_1e14_per_cm2": {"Be": 1.81, "U": 5.44}, "method": "Learned potentials made this structure. NEP89 quenched the two films, and PET-MAD relaxed them, and then, with every mass set to 25 u, melted the middle of the stack at 5000 K, held it at 3200 K for 4.5 ps, cooled it to 1400 K in 9 ps and then to 100 K, and relaxed it. r²SCAN at 500 eV (PAW, Γ point, dipole correction) then relaxed it for up to 12 steps, towards 0.12 eV/Å. Atoms tagged 0 stayed where the potentials put them, and those tagged 2 moved as one body. The undoped stacks' and crystalline oxides' values were calculated beforehand in the DFT code, with the same PAW files. A threshold shift is the vacuum step of a blank, which is the same stack with a layer of HfO₂, less this stack's.", "check_against_measurements": "This method missed its check: for six elements, differences between mean shifts were 0.32 V off, where 0.25 was allowed and predicting no change gives 0.44. That supports a large change's direction, and not its size. The other quantities are unchecked. No measured shift was compared for Be. No measured shift was compared for U.", "limits": "There is no silicon channel, gate metal or fixed charge, and the layer was put at the interface by hand. The potentials have no explicit long-range electrostatics. PET-MAD's energies favour large dipoles more than r²SCAN's do, so it probably exaggerates differences between layers. The slab's free faces can set its gap. The melt's height is fixed by an assumed volume for each oxide, which the added thickness mostly repeats.", "note": "This is one small glass. Its step scatters from glass to glass by 0.6 to 1.2 V, depending on the layer, so only the mean of many is a prediction. A state's shares are as the DFT code divides it among the atoms, and another division would give other shares.", "zero_of_the_shifts": "The blank only adds HfO₂ to HfO₂, which should shift nothing, yet its vacuum step lies 0.26 ± 0.05 V from that of the stack with no layer, for an unknown cause. So the zero of these shifts is unsure by about that much, and those from the blank were mostly more negative than the measured ones. This layer's mean shift is negative from the blank and positive from the stack with no layer, so the calculation doesn't show which way it moves a threshold.", "threshold_shift_of_all_cells_V": {"mean": -0.044, "standard_error": 0.062, "cells": 123, "mean_from_the_stack_with_no_layer": 0.228}, "r2SCAN": {"vacuum_step_hafnia_less_silica_eV": -2.131, "slab_gap_eV": 1.23, "highest_filled_state_shares": {"O": 0.93, "Si": 0.04, "Hf": 0.0, "U": 0.01, "Be": 0.02}, "lowest_empty_state_shares": {"O": 0.1, "Si": 0.0, "Hf": 0.0, "U": 0.9, "Be": 0.0}, "threshold_shift_V": 1.397, "largest_force_left_eV_per_angstrom": 1.398, "dopants": {"Be": {"effective_coordination_number": 2.88, "oxygen_bond_angstrom": 1.54, "share_of_its_oxygens_on_Si": 0.67, "share_of_its_oxygens_on_Hf": 0.0}, "U": {"effective_coordination_number": 4.05, "oxygen_bond_angstrom": 1.988, "share_of_its_oxygens_on_Si": 0.2, "share_of_its_oxygens_on_Hf": 0.6}}, "Si_O_Si_bridges": 43, "oxygens_on_one_Si": 10, "O_O_bonds": 0}, "structure_from_the_learned_potentials": {"cell_angstrom": [10.5, 10.5, 30.0], "elements": "O O Si O O O O O O O Si O O O Si Si O O Si Si O O Si Si O O Si O Si Si O Si Si Si Si Si O Si Si O Si O Si O O O O O Si O O O O O O Si O O O O O O O Si O O Si O O O O O O Hf Hf Hf O O O Hf O O O O O Hf O O O Hf Hf Hf O O O Hf O O O O O Hf O O O O O O O Hf O O O O Hf O Hf O O Hf Hf O O O Hf O O O O O Hf O Hf Hf Hf Hf O Hf O O O Hf O Hf O O U O O U O O U O O O O Be U O U O O O O U O O Be O O O", "tags": "1010001011010010111101101000001110001111111110101111000010000010000101112211222121112211111212222121121221212212111112122111222222211112111222211111111111111111111111111111", "positions_angstrom": [[8.777, 8.532, 10.342], [10.096, 2.97, 6.275], [1.138, 9.589, 11.338], [10.276, 7.886, 8.398], [8.275, 9.634, 7.754], [0.673, 5.413, 7.516], [7.738, 3.696, 10.599], [6.567, 9.819, 5.61], [1.226, 6.25, 9.919], [0.782, 8.041, 11.692], [7.968, 6.648, 6.624], [5.275, 8.556, 11.566], [10.433, 0.871, 7.819], [6.603, 4.826, 8.616], [5.94, 7.202, 12.187], [10.237, 1.318, 6.264], [4.699, 10.446, 13.711], [3.398, 5.65, 15.116], [10.172, 1.56, 12.313], [1.63, 6.66, 11.431], [8.426, 7.992, 5.768], [4.23, 1.427, 11.276], [6.771, 5.238, 15.919], [3.906, 7.888, 8.174], [3.184, 7.122, 11.458], [9.047, 0.356, 5.64], [1.273, 0.52, 8.65], [5.052, 3.951, 6.794], [8.095, 9.594, 6.142], [8.754, 8.41, 8.706], [7.344, 1.839, 15.421], [3.764, 8.586, 11.079], [3.382, 2.27, 10.163], [2.573, 0.771, 6.11], [4.541, 2.48, 7.245], [5.128, 10.182, 6.275], [2.742, 9.703, 11.633], [1.331, 3.892, 11.708], [8.7, 7.257, 11.475], [8.358, 6.084, 10.394], [7.072, 5.133, 10.184], [7.432, 7.73, 12.347], [4.813, 1.364, 12.834], [2.712, 3.586, 10.868], [1.626, 5.349, 12.402], [2.347, 10.496, 7.546], [5.846, 6.523, 16.426], [4.578, 6.407, 8.025], [9.297, 3.345, 10.24], [9.158, 7.521, 17.131], [5.945, 5.839, 11.206], [9.598, 1.844, 10.784], [7.896, 7.128, 8.193], [5.435, 1.147, 6.957], [3.135, 2.264, 6.449], [9.962, 4.317, 7.237], [10.439, 4.22, 10.958], [4.354, 2.448, 8.851], [2.32, 7.533, 7.935], [6.473, 6.124, 6.266], [8.878, 5.3, 6.514], [1.109, 0.936, 5.429], [3.928, 8.753, 9.5], [0.96, 6.769, 8.41], [9.624, 3.639, 8.684], [4.681, 8.892, 7.16], [5.628, 5.337, 7.417], [2.01, 1.637, 9.539], [3.78, 10.468, 5.351], [9.524, 6.549, 12.671], [0.308, 0.066, 12.287], [0.892, 9.894, 9.759], [5.799, 5.677, 22.639], [7.054, 2.175, 24.22], [0.711, 2.084, 17.133], [6.024, 2.159, 20.524], [8.522, 5.679, 22.825], [5.8, 2.175, 22.638], [5.762, 0.426, 24.595], [3.908, 6.403, 17.07], [5.76, 7.432, 24.594], [10.367, 5.708, 15.097], [7.165, 0.541, 20.772], [9.784, 3.908, 20.782], [0.507, 3.927, 24.586], [9.638, 7.427, 23.113], [5.764, 4.061, 15.31], [10.096, 0.889, 16.052], [1.881, 6.883, 16.903], [5.782, 9.376, 20.586], [8.48, 4.178, 19.144], [7.056, 9.174, 24.22], [9.869, 0.453, 21.057], [3.274, 2.178, 22.834], [5.802, 9.172, 22.637], [9.637, 3.927, 23.112], [0.508, 0.426, 24.587], [9.838, 7.408, 20.96], [8.524, 9.176, 22.826], [1.941, 3.804, 20.736], [7.224, 4.32, 17.266], [4.386, 7.43, 23.124], [1.934, 0.3, 20.774], [8.204, 7.425, 24.643], [2.949, 3.927, 24.646], [5.06, 7.493, 21.017], [5.761, 3.929, 24.595], [7.482, 8.901, 19.641], [8.201, 3.927, 24.639], [1.799, 9.176, 24.22], [7.046, 3.914, 20.573], [0.507, 7.427, 24.587], [5.317, 7.22, 13.701], [9.904, 5.757, 18.945], [5.748, 5.653, 20.482], [3.834, 2.538, 13.523], [0.934, 1.935, 20.528], [0.55, 5.671, 22.63], [10.06, 9.244, 19.012], [1.8, 5.675, 24.219], [7.056, 5.677, 24.22], [1.877, 7.239, 20.531], [4.757, 9.434, 18.818], [10.239, 1.604, 18.88], [9.637, 0.428, 23.114], [3.272, 9.18, 22.834], [2.948, 0.428, 24.649], [3.272, 5.679, 22.833], [0.547, 2.175, 22.632], [8.203, 0.426, 24.642], [4.388, 0.428, 23.126], [7.62, 2.132, 18.784], [8.84, 7.533, 19.145], [1.011, 9.036, 20.483], [8.671, 0.307, 19.435], [4.388, 3.93, 23.123], [3.815, 4.35, 17.174], [3.324, 3.815, 19.178], [7.853, 5.692, 14.858], [0.549, 9.172, 22.632], [8.52, 2.176, 22.826], [1.801, 2.177, 24.218], [2.946, 7.427, 24.648], [0.808, 5.566, 20.489], [4.573, 3.873, 20.891], [9.908, 3.75, 17.4], [3.619, 3.727, 15.165], [7.378, 9.204, 14.889], [2.137, 0.518, 16.545], [3.458, 10.327, 17.705], [5.518, 0.056, 16.6], [1.698, 4.98, 18.586], [5.54, 8.914, 15.017], [6.336, 1.798, 12.914], [9.028, 1.67, 13.393], [8.167, 10.26, 17.416], [2.246, 2.14, 18.664], [9.142, 6.039, 14.069], [6.266, 2.15, 16.917], [4.377, 5.769, 19.015], [0.533, 5.453, 16.858], [0.935, 2.603, 12.627], [1.577, 3.53, 15.986], [4.283, 2.078, 16.112], [5.028, 2.328, 18.661], [9.46, 9.454, 16.247], [7.411, 6.054, 19.416], [4.683, 0.55, 21.017], [7.584, 1.789, 13.73], [3.962, 8.458, 16.191], [2.156, 9.272, 18.645], [0.1, 8.738, 15.086]]}, "structure_after_r2SCAN": {"cell_angstrom": [10.5, 10.5, 30.0], "elements": "O O Si O O O O O O O Si O O O Si Si O O Si Si O O Si Si O O Si O Si Si O Si Si Si Si Si O Si Si O Si O Si O O O O O Si O O O O O O Si O O O O O O O Si O O Si O O O O O O Hf Hf Hf O O O Hf O O O O O Hf O O O Hf Hf Hf O O O Hf O O O O O Hf O O O O O O O Hf O O O O Hf O Hf O O Hf Hf O O O Hf O O O O O Hf O Hf Hf Hf Hf O Hf O O O Hf O Hf O O U O O U O O U O O O O Be U O U O O O O U O O Be O O O", "tags": "1010001011010010111101101000001110001111111110101111000010000010000101112211222121112211111212222121121221212212111112122111222222211112111222211111111111111111111111111111", "positions_angstrom": [[8.786, 8.582, 10.327], [10.096, 2.97, 6.275], [1.308, 9.631, 11.316], [10.276, 7.886, 8.398], [8.275, 9.634, 7.754], [0.673, 5.413, 7.516], [7.746, 3.728, 10.622], [6.567, 9.819, 5.61], [1.267, 6.281, 9.934], [0.965, 8.111, 11.722], [7.968, 6.648, 6.624], [5.408, 8.607, 11.464], [10.433, 0.871, 7.819], [6.603, 4.826, 8.616], [6.008, 7.28, 12.182], [10.237, 1.318, 6.264], [4.719, 10.684, 13.685], [3.345, 6.164, 15.114], [10.241, 1.556, 12.29], [1.722, 6.704, 11.424], [8.426, 7.992, 5.768], [4.219, 1.509, 11.242], [6.888, 5.789, 15.711], [3.906, 7.888, 8.174], [3.3, 7.131, 11.453], [9.047, 0.356, 5.64], [1.273, 0.52, 8.65], [5.052, 3.951, 6.794], [8.095, 9.594, 6.142], [8.754, 8.41, 8.706], [7.54, 2.302, 15.17], [3.872, 8.601, 11.053], [3.348, 2.31, 10.121], [2.573, 0.771, 6.11], [4.541, 2.48, 7.245], [5.128, 10.182, 6.275], [2.904, 9.752, 11.619], [1.323, 3.949, 11.691], [8.724, 7.287, 11.373], [8.349, 6.104, 10.333], [7.064, 5.151, 10.177], [7.525, 7.701, 12.363], [4.875, 1.543, 12.741], [2.685, 3.625, 10.832], [1.725, 5.376, 12.4], [2.347, 10.496, 7.546], [5.926, 7.025, 16.305], [4.578, 6.407, 8.025], [9.301, 3.387, 10.239], [9.705, 7.886, 16.75], [5.975, 5.875, 11.245], [9.608, 1.893, 10.812], [7.896, 7.128, 8.193], [5.435, 1.147, 6.957], [3.135, 2.264, 6.449], [9.962, 4.317, 7.237], [10.437, 4.284, 10.95], [4.354, 2.448, 8.851], [2.32, 7.533, 7.935], [6.473, 6.124, 6.266], [8.878, 5.3, 6.514], [1.109, 0.936, 5.429], [3.94, 8.771, 9.481], [0.96, 6.769, 8.41], [9.624, 3.639, 8.684], [4.681, 8.892, 7.16], [5.628, 5.337, 7.417], [1.974, 1.668, 9.533], [3.78, 10.468, 5.351], [9.7, 6.625, 12.447], [0.53, 0.157, 12.239], [0.966, 9.876, 9.753], [6.309, 6.021, 22.273], [7.564, 2.519, 23.854], [1.07, 2.474, 16.735], [6.442, 2.477, 20.165], [9.032, 6.023, 22.46], [6.31, 2.519, 22.272], [6.272, 0.77, 24.229], [3.937, 6.776, 17.051], [6.27, 7.776, 24.229], [10.573, 5.856, 14.703], [7.651, 0.876, 20.379], [10.273, 4.169, 20.381], [1.017, 4.271, 24.221], [10.148, 7.771, 22.747], [5.934, 4.777, 14.774], [10.727, 1.0, 15.73], [1.851, 7.52, 16.493], [6.293, 9.666, 20.233], [8.967, 4.49, 18.782], [7.566, 9.518, 23.854], [10.376, 0.816, 20.658], [3.784, 2.522, 22.469], [6.313, 9.516, 22.271], [10.147, 4.271, 22.746], [1.018, 0.77, 24.222], [10.329, 7.751, 20.578], [9.034, 9.52, 22.461], [2.383, 4.307, 20.389], [7.348, 4.732, 16.939], [4.896, 7.774, 22.759], [2.4, 0.754, 19.957], [8.714, 7.769, 24.277], [3.459, 4.271, 24.281], [5.644, 7.794, 20.704], [6.271, 4.273, 24.23], [7.895, 9.235, 19.128], [8.712, 4.271, 24.273], [2.309, 9.52, 23.854], [7.545, 4.188, 20.201], [1.017, 7.771, 24.222], [5.349, 7.453, 13.676], [10.424, 6.093, 18.597], [6.298, 5.959, 20.156], [3.964, 2.838, 13.367], [1.259, 2.454, 20.084], [1.06, 6.015, 22.265], [10.466, 9.628, 18.717], [2.31, 6.019, 23.853], [7.566, 6.021, 23.854], [2.4, 7.708, 20.348], [5.016, 9.456, 18.684], [10.467, 2.108, 18.481], [10.147, 0.772, 22.748], [3.782, 9.524, 22.468], [3.458, 0.772, 24.284], [3.783, 6.023, 22.467], [1.057, 2.519, 22.267], [8.713, 0.77, 24.276], [4.898, 0.772, 22.76], [7.852, 2.453, 18.322], [9.322, 7.893, 18.734], [1.419, 9.467, 20.131], [9.107, 0.647, 19.011], [4.899, 4.274, 22.757], [4.365, 4.684, 16.85], [3.774, 4.252, 18.872], [8.074, 6.34, 14.816], [1.059, 9.516, 22.266], [9.03, 2.52, 22.46], [2.311, 2.521, 23.853], [3.456, 7.771, 24.282], [1.35, 6.086, 20.144], [5.07, 4.196, 20.574], [10.259, 4.186, 16.972], [3.881, 4.308, 14.74], [7.333, 9.58, 14.561], [2.661, 0.969, 16.582], [3.766, 10.656, 17.857], [5.65, 0.349, 16.56], [2.445, 5.779, 18.171], [5.553, 9.198, 14.986], [6.412, 1.933, 12.762], [9.076, 1.362, 13.385], [8.597, 10.611, 16.952], [2.385, 2.847, 18.32], [9.302, 6.351, 13.881], [6.434, 2.614, 16.667], [4.876, 6.091, 18.793], [0.773, 5.973, 16.457], [0.889, 2.703, 12.66], [2.002, 3.881, 15.6], [4.769, 2.531, 15.653], [5.201, 2.586, 18.436], [9.582, 9.833, 15.536], [7.965, 6.358, 19.094], [5.149, 0.836, 20.626], [7.65, 1.85, 13.588], [4.014, 8.818, 16.11], [2.489, 9.286, 18.3], [-0.139, 8.927, 14.206]]}, "run_times": ["melt and quench of 2 cells with the learned potential PET-MAD, 64 runs (172 atoms): 2,895 to 4,950 s each on 4 vCPUs (AMD EPYC, Intel Xeon).", "r²SCAN relaxation, 128 runs (172 atoms): 465 to 4,455 s each on 16 vCPUs (AMD EPYC, Intel Xeon).", "HSE06 single point, 4 runs (172 atoms): 569 to 924 s each on 16 vCPUs (AMD EPYC)."]}